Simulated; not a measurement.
{"what": "The passage of one Pt atom through monolayer 1H-WSe₂ with a vacancy of one W and all its six Se neighbours.", "series": ["Metals through monolayer 1H-WSe₂ with a vacancy of one W and all its six Se neighbours (the metal changes)", "Pt through openings in monolayer 1H-WSe₂ (the opening changes)"], "method": "Plane-wave PAW DFT in our DFT code, with a smooth cutoff about 570 eV, Gaussian smearing of 0.01 eV, a dipole correction and a search for lower electronic states at each minimum and top. Structures, and every value that names no other method, are from r²SCAN+rVV10 on Γ alone, at its own lattice constant. The values of HSE06+rVV10, rev-vdW-DF2, RPBE are single points at those structures, and not their own minima or saddles. HSE06's rVV10 has our DFT code's own fitted damping. RPBE has no dispersion. VASP 6.6.1 repeated r²SCAN+rVV10's single points with its own PAW datasets, at 600 eV. Each value under energies includes the change that r²SCAN+rVV10 gave on a Γ-centred 3×3 k-mesh. The periodic cell is neutral, with one guest, and the sheet free-standing, with no substrate, metal film or field. Energies are static, with no zero-point or thermal terms, and with collinear spin and no spin–orbit coupling.", "search": "The learned potential PET-MAD-S 1.6 proposed the structures: it dropped the atom on up to ten spots of each face (or of one, where they're alike) and put it at 16 random places in the sheet, all within 3.9 Å of the defect's middle. The minima and tops given here were then relaxed in r²SCAN+rVV10, with every atom free and the cell fixed, the tops by a climbing elastic band. The atom was also dropped into the widest channel in r²SCAN+rVV10 itself. The path is the lowest over all those hops, which may be joined through copies by symmetry. Hops that looked far lower than the highest weren't climbed. No path was tried on which the atom stays behind in place of one of the sheet's, so a lower route may exist.", "lab_check": "The barriers are unchecked, as we found no measured one for a metal's passage through a known opening. Against related measurements, mostly on supported sheets or bulk crystals, r²SCAN+rVV10 missed two of our marks. Taking a top under the free atom's energy plus 0.3 eV as passable, it gave 4 of 5 reported outcomes (3 of them inferred with DFT's help), but not the only one that was blocked, Au at bilayer silica. For K on graphene it gave a binding 46% (0.46 eV) stronger, and a height just over 7% lower, than those on graphite, against marks of 25% and 7%. It met our marks on 6 bond lengths in graphene's holes (1.2% off on average; 4 are EXAFS fits of N-doped carbon powders) and on adatoms' sites and magnetism (5 of 6 right, but not Co's site).", "known_errors": "The search can miss a lower path or minimum. A second one, with other random starts and twice the effort, moved 5 of 58 random cases' barriers by over 0.1 eV: one down by 0.4 eV (53%), and four up by 8 to 14%. Another learned potential led DFT to a barrier over 0.1 eV lower in 2 of 27 (by 4 to 5%), and to such a deeper minimum in 1 of 28 (by 7% of its binding). Cells about twice as large moved 10 barriers by 0.05 eV on average (1.5% of their mean, but 45% of the smallest), and their binding energies by up to 7%, though the cases that depend most on the k-mesh weren't among them. In 4 cases VASP, on the same structures, differed by up to 0.02 eV in the barrier (at most 8%) and up to 0.13 eV in the binding energy (29% of that one).", "definitions": "A minimum counts if the guest has pulled none of the sheet's atoms from its place and lies within 4.7 Å of the defect's axis, or else only where no other was found. A landing is the lowest such one that an atom dropped from that side relaxed into, which can lie within the sheet, or at which the proposed paths stopped at over 2.2 Å from the middle on that side, if the way from there has the same top. A barrier is the path's top over that landing, so it leaves out the energy to get away again afterwards. The binding energy is the free atom's and the empty sheet's, less that of the deepest minimum that counts, which needn't lie on the path. A height is over the sheet's middle plane, as that lies about the atom. The solid metal is fcc Pt.", "empty_sheet": {"cell": "W26Se48", "unstrained_lattice_constant_A": 3.299, "faces_are_alike": true, "widest_straight_channel_radius_to_the_nuclei_A": 3.27, "cell_moment_muB": {"r²SCAN+rVV10": 0.0, "HSE06+rVV10": 0.0, "rev-vdW-DF2": 0.0, "RPBE": 0.0, "r²SCAN+rVV10 in VASP": 0.0}, "highest_filled_and_lowest_empty_level_from_the_upper_vacuum_eV": {"r²SCAN+rVV10": [-5.24, -4.92], "HSE06+rVV10": [-5.53, -4.79]}, "about": "This is the lowest form that was found from starts near the plain cut. One whose atoms have hopped to other sites could be lower.", "largest_move_as_the_opening_relaxed_A": 0.46}, "free_atom_moment_muB": {"r²SCAN+rVV10": 2.0, "HSE06+rVV10": 2.0, "rev-vdW-DF2": 2.0, "RPBE": 2.0, "r²SCAN+rVV10 in VASP": 2.0}, "outcome": "From above the atom relaxes as far as it does from below, so no barrier was found on the way in. What holds it back is the depth of its minimum. In r²SCAN+rVV10 the opening holds the atom 5.0 eV more tightly than the perfect sheet does, so getting away costs more than passing.", "energies": {"barrier_from_above_eV": {"r²SCAN+rVV10": 0.0}, "binding_energy_eV": {"r²SCAN+rVV10": 7.66, "HSE06+rVV10": 7.22, "rev-vdW-DF2": 7.49, "RPBE": 6.55, "r²SCAN+rVV10 in VASP": 7.63}, "deepest_minimum_over_the_solid_metal_eV": {"r²SCAN+rVV10": -1.55}, "deepest_minimum_over_an_adatom_on_the_perfect_sheet_eV": {"r²SCAN+rVV10": -4.97, "HSE06+rVV10": -4.64, "rev-vdW-DF2": -4.82, "RPBE": -4.81}}, "agreement": {"binding_energy": "The 4 functionals span 1.11 eV (14% of r²SCAN+rVV10's value), and agree on the sign."}, "landing_from_above": {"height_A": 0.01, "nearest_neighbours_A": {"W": [2.52, 2.52]}, "guest_hirshfeld_moment_muB": 0.0, "guest_bader_charge_e": -0.82, "largest_move_of_a_sheet_atom_A": 0.41, "cell_moment_muB": {"r²SCAN+rVV10": 0.0, "HSE06+rVV10": 0.0, "rev-vdW-DF2": 0.0, "RPBE": 0.0, "r²SCAN+rVV10 in VASP": 0.0}, "highest_filled_and_lowest_empty_level_from_the_upper_vacuum_eV": {"r²SCAN+rVV10": [-5.3, -4.87], "HSE06+rVV10": [-5.55, -4.7]}}, "structures": {"about": "Cartesian positions in Å, from r²SCAN+rVV10, of the guest and of 24 of the sheet's atoms about its way.", "cell": [[14.846, 8.572, 0.0], [-14.846, 8.572, 0.0], [0.0, 0.0, 17.0]], "empty": ["W 3.24 -0.38 0.00", "Se 4.90 -1.01 1.70", "Se 4.90 -1.01 -1.70", "Se -2.94 1.70 1.58", "Se -2.94 1.70 -1.58", "W -1.34 2.98 0.00", "Se -1.60 4.74 1.70", "Se -1.60 4.74 -1.70", "W 1.35 2.98 0.00", "Se 2.91 1.67 1.58", "Se 2.91 1.67 -1.58", "Se 1.60 4.74 1.71", "Se 1.60 4.74 -1.71", "W -1.91 -2.66 0.00", "Se 0.01 -3.35 1.58", "Se 0.01 -3.35 -1.58", "W 1.95 -2.62 0.00", "Se 3.32 -3.74 1.70", "Se 3.32 -3.74 -1.70", "Se -3.31 -3.75 1.71", "Se -3.31 -3.75 -1.71", "Se -4.90 -0.99 1.70", "Se -4.90 -0.99 -1.70", "W -3.25 -0.33 0.00"], "landing_from_above": ["Pt -0.55 -0.32 0.01", "W 3.07 -0.27 0.00", "Se 4.81 -0.94 1.66", "Se 4.81 -0.94 -1.66", "Se -3.09 1.86 1.66", "Se -3.08 1.86 -1.66", "W -1.39 2.82 0.00", "Se -1.62 4.67 1.67", "Se -1.62 4.67 -1.67", "W 1.30 2.79 0.00", "Se 2.96 1.71 1.60", "Se 2.96 1.71 -1.60", "Se 1.59 4.64 1.66", "Se 1.59 4.64 -1.66", "W -1.50 -2.65 0.00", "Se 0.07 -3.60 1.66", "Se 0.07 -3.60 -1.66", "W 1.75 -2.62 0.00", "Se 3.23 -3.74 1.67", "Se 3.23 -3.74 -1.67", "Se -3.16 -3.69 1.64", "Se -3.16 -3.69 -1.64", "Se -4.78 -0.89 1.64", "Se -4.78 -0.89 -1.64", "W -3.04 0.03 0.00"]}, "run_times": ["relaxation with r²SCAN+rVV10 in our DFT code (3 atoms): 8 s on 8 vCPUs (AMD EPYC).", "starting structures, relaxed by the learned potential PET-MAD-S 1.6 (74 atoms): 56 s on 4 vCPUs (AMD EPYC).", "r²SCAN+rVV10 relaxations in our DFT code, with searches for lower electronic states, 22 runs (74 to 75 atoms): 590 to 1,868 s each on 16 vCPUs (AMD EPYC).", "a search for resting places and paths, by the learned potential PET-MAD-S 1.6 (75 atoms): 128 s on 8 vCPUs (Intel Xeon).", "single points in our DFT code, with searches for lower electronic states, by r²SCAN+rVV10, rev-vdW-DF2, RPBE, 3 runs (1 to 75 atoms): 229 to 2,126 s each on 16 vCPUs (AMD EPYC, Intel Xeon).", "HSE06+rVV10 single point in our DFT code, started from r²SCAN+rVV10's, with searches for lower electronic states, 3 runs (1 to 75 atoms): 45 to 152 s each on one H200.", "r²SCAN+rVV10 relaxation of the solid metal in our DFT code (1 atoms): 10 s on 8 vCPUs (AMD EPYC)."]}